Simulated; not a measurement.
{"formula": "LiPuF6", "space_group": "R-3", "property": "band gap", "method": {"name": "HSE06, without phonons or spin–orbit coupling", "program": "dft", "known_error": "We have no test on such magnets, and in our tests on four magnetic dioxides of actinides HSE06 missed the measured gap by 0.3 eV on average."}, "notes": ["Spin–orbit coupling, which is left out, splits a partly filled f shell, and may change this gap markedly.", "Coordinates of k are in the reciprocal axes of the conventional cell.", "The remaining notes are on the crystal's structure and ground state.", "A partly filled 5f shell has several states in r²SCAN, and a calculation can end in one that is up to 0.1 eV per atom above the lowest, with another gap and another ranking of the magnetic orders.", "r²SCAN puts the filled 5f levels of plutonium too high and the empty ones too low, so the real gap may be much wider than r²SCAN's, as it was by 1.5 to 2 eV in our tests of three dioxides.", "r²SCAN can choose the wrong magnetic order, or give one to a crystal that really has none."], "caution": "The crystal's structure or ground state is in some doubt; see the notes after the results.", "values": {"band_gap_eV": 3.75, "gap_type": "direct", "valence_top_at": "zone-boundary point k = (0.5, 0, 0.5)", "conduction_bottom_at": "zone-boundary point k = (0.5, 0, 0.5)", "least_direct_gap_eV": 3.75, "band_gap_with_spin_orbit_eV": null}, "structure": {"cell": {"a": 5.173, "c": 14.265}, "sites": [["Li", "3a", 0, 0, 0], ["Pu", "3b", 0, 0, 0.5], ["F", "18f", 0.007, 0.3664, 0.7494]], "relaxed_in": "r²SCAN", "starting_structure": "a calculated one from the Alexandria database"}, "ground_state": {"method": "r²SCAN", "program": "dft", "energy_above_hull_meV_per_atom": 0, "band_gap_eV": 1.62, "band_gap_with_spin_orbit_eV": 1.57, "magnetic_order": "ferromagnetic", "kind_of_order_is_decided_in_this_method": false}, "notes_on_the_results": {"notes": ["Both edges belong to the majority spin.", "The conduction bands are as low at the zone-boundary point k = (0, 0.5, 1), to within 0.01 eV.", "HSE06 with spin–orbit coupling isn't set up here for magnets. The change that the coupling makes in r²SCAN would leave a gap of 3.70 eV, but what it does to this partly filled shell there needn't hold in HSE06.", "The remaining notes are on the crystal's structure and ground state.", "The ground state's moments on plutonium are the spins alone, without the orbital moments that spin–orbit coupling brings. The real moments on plutonium, and their order, may be quite different, or they may vanish.", "The magnetic order is undecided, since the lowest states are too close to rank with confidence."]}, "run_times": {"this_property": ["HSE06 single point with band energies, with its SCF unconverged (8 atoms, 4×4×4 k-mesh, bands at 1 k-point, spin-polarised): 42 s on 16 vCPUs (Intel Xeon).", "HSE06 single point with band energies, 2 runs (8 atoms, 4×4×4 k-mesh, bands at 1 k-point, spin-polarised): 2.3 to 7.5 min each on 16 vCPUs (Intel Xeon).", "PBEsol+U single point, 3 runs (8 atoms, 3×3×3 k-mesh, spin-polarised): 11 to 62 s each on 4 vCPUs (Intel Xeon), summing to 1.9 min.", "PBEsol+U search for the lowest filling of the orbitals (8 atoms, 3×3×3 k-mesh, spin-polarised, light settings): 1.8 min on 4 vCPUs (Intel Xeon).", "Together these used 3.0 vCPU-hours."]}}